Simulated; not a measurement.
{"formula": "La4CuIn", "space_group": "C2/c", "property": "relaxed structure and formation energy", "method": {"name": "r²SCAN", "program": "dft", "known_error": "On alloys and other crystals with few anions or none in our tests, it missed measured formation enthalpies by 0.05 eV per atom and volumes by 1.5% on average. Its competing phases and elements may have used any of our builds. Put on one zero, their energies agreed within 0.13 meV per atom in nine of ten, but about one magnetic run in fifty ended in another state."}, "notes": ["The hull is built from a list of measured and predicted phases of these elements, in the same method. Most of those were relaxed by a learned potential and then loosely by DFT, which in a few left the potential's cell as it was.", "In our tests the cohesive energies of 22 transition metals missed by 0.4 eV per atom on average, and a compound carries its elements' errors in proportion.", "The states at the Fermi level are averaged over about 0.1 eV.", "A label such as La1 counts that element's sites, in the structure's order.", "The formation energy is relative to double hcp La, fcc Cu and tetragonal In.", "Our list of phases has no other structure of this formula, so none was compared."], "structure": {"cell": {"a": 9.018, "b": 14.723, "c": 6.085, "beta": 113.88}, "sites": [["La", "8f", 0.1168, 0.1944, 0.076], ["La", "8f", 0.2202, 0.4219, 0.3571], ["Cu", "4e", 0, 0.995, 0.25], ["In", "4e", 0, 0.6134, 0.25]], "relaxed_in": "r²SCAN", "before_relaxation": {"source": "a calculated one from the Alexandria database", "space_group": "C2/c", "cell": {"a": 9.037, "b": 14.547, "c": 6.079, "beta": 112.48}, "sites": [["La", "8f", 0.1155, 0.1918, 0.0739], ["La", "8f", 0.2168, 0.4196, 0.3546], ["Cu", "4e", 0, 0.9957, 0.25], ["In", "4e", 0, 0.614, 0.25]]}}, "values": {"formation_energy_eV_per_atom": -0.24, "energy_above_hull_meV_per_atom": 75, "cohesive_energy_eV_per_atom": 3.91, "band_gap_eV": 0.0, "states_at_fermi_level_per_eV_per_atom": 1.07, "unenhanced_sommerfeld_coefficient_mJ_per_K2_per_mol_of_atoms": 2.52, "density_g_per_cm3": 6.6, "volume_Å3_per_atom": 30.78, "magnetic_order": "none", "dimensions_of_bonding": 3, "is_polar": false, "nearest_neighbours_Å": {"La–Cu": 2.95, "La–La": 3.33, "La–In": 3.36}, "neighbours": {"La1": "7 La at 3.33 to 3.89 Å, 2 Cu at 3.34 and 3.43 Å and 2 In at 3.37 and 3.39 Å", "La2": "2 Cu at 2.95 and 3.05 Å (61° apart), 3 In (1 at 3.36, 1 at 3.45 and 1 at 3.71 Å) and 7 La at 3.59 to 3.89 Å", "Cu": "8 La at 2.95 to 3.43 Å and 2 Cu at 3.05 Å", "In": "10 La at 3.36 to 3.71 Å"}, "lowest_mixture_of_other_formulas": [{"formula": "La3In", "space_group": "P6_3/mmc", "share_of_atoms": 0.667, "formation_energy_eV_per_atom": -0.392, "structure_is_by_analogy": true}, {"formula": "LaCu", "space_group": "Pnma", "share_of_atoms": 0.333, "formation_energy_eV_per_atom": -0.162, "structure_is_from": "the Materials Project"}], "energy_above_that_mixture_meV_per_atom": 75}, "notes_on_the_results": {"notes": ["DFT reaches this structure both by itself and after a learned potential has taken the relaxation's first steps. No distortion of lower symmetry was looked for, except any that an order of spins or orbitals brings, so the crystal may be unstable against one.", "The La₃In in the mixture lies 6 meV per atom below a measured form, which is in space group Pm-3m (COD 1538828).", "No lower state came from starting with parallel or opposed spins. The first, coarse run had moments, which died in the relaxation."]}, "run_times": {"relaxation_and_ground_state": ["The learned potential PET-MAD, first guess at the structure, which DFT may not use (12 atoms): 10 s on 4 vCPUs (Intel Xeon).", "r²SCAN single point, 3 runs (12 atoms): from 29 s (96 k-points, light settings) to 1.7 min (24 k-points, spin-polarised) on 4 vCPUs (Intel Xeon), summing to 3.6 min.", "r²SCAN single point, 14 runs (12 atoms): from 8 s to 65 s (both of those: 96 k-points, spin-polarised, light settings) on 16 vCPUs, summing to 8.9 min.", "r²SCAN relaxation, 3 runs (12 atoms): from 21 s (45 k-points, 6 steps) to 3.0 min (105 k-points, spin-polarised, 9 steps) on 16 vCPUs (Intel Xeon), summing to 6.3 min.", "r²SCAN single point with band energies (12 atoms, 144 k-points, bands at 188 k-points): 18 s on 16 vCPUs (AMD EPYC).", "Together these used 4.4 vCPU-hours."]}}